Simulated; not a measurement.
{"formula": "LiYF4", "space_group": "I4_1/a", "property": "electric field gradients and quadrupole couplings", "method": {"name": "r²SCAN", "program": "dft", "known_error": "In our tests on 74 crystals, 83 quadrupole couplings of various elements lay typically 10% from the measured ones, and within 25% four times in five, though small ones can be far off."}, "notes": ["The gradients are for atoms at rest. Vzz is the tensor's principal value of largest size. A coupling is the size of eQVzz/h, for the isotope's tabulated quadrupole moment Q (Stone, IAEA, INDC(NDS)-0833, 2021).", "The remaining notes are on the crystal's structure and ground state.", "The gap of a halide in r²SCAN is typically 25 to 35% too narrow, by our tests."], "caution": "The crystal's structure or ground state is in some doubt; see the notes after the results.", "values": {"sites": {"Li": {"Vzz_1e21_V_per_m2": 0.111, "asymmetry": 0.0, "Vzz_axis": "along c", "isotope": "7Li", "quadrupole_coupling_size_MHz": 0.108, "highest_NQR_line_MHz": 0.054}, "Y": {"Vzz_1e21_V_per_m2": -3.01, "asymmetry": 0.0}, "F": {"Vzz_1e21_V_per_m2": -3.2, "asymmetry": 0.39}}}, "structure": {"origin_choice": 2, "cell": {"a": 5.158, "c": 10.73}, "sites": [["Li", "4a", 0, 0.25, 0.125], ["Y", "4b", 0, 0.25, 0.625], ["F", "16f", 0.1638, 0.0305, 0.794]], "relaxed_in": "r²SCAN", "starting_structure": "a calculated one from the Materials Project"}, "ground_state": {"method": "r²SCAN", "program": "dft", "energy_above_hull_meV_per_atom": 0, "magnetic_order": "none"}, "notes_on_the_results": {"notes": ["The remaining notes are on the crystal's structure and ground state.", "The crystal's relaxation began in space group C2/c with 12 atoms in the primitive cell, and ended within 0.03 Å of the higher symmetry of space group I4_1/a.", "Learned potentials relaxed some other structures of this formula and put them higher, and DFT didn't calculate them, so one may still be lower."]}, "run_times": {"this_property": ["r²SCAN single point with electric field gradients (12 atoms, 245 k-points): 10 s on 4 vCPUs (AMD EPYC)."]}}